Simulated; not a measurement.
{"formula": "Tl2WCl6", "space_group": "I4/mmm", "property": "magnetic ordering temperature, exchange couplings and magnons", "method": {"name": "r²SCAN+U+rVV10 (U = 3 eV on W) fit to collinear orders' energies, with a classical Monte Carlo", "program": "The DFT code and UppASD 6.0.2", "known_error": "On oxides and fluorides with a U it was mostly too low, and came within a quarter of the measured ordering temperature for 7 of 9 in our first test but only 1 of 11 in a second, where it gave 0.1 to 2 times the measured one, and it was far too high for a ferromagnetic iodide."}, "notes": ["The couplings are from the energies of collinear orders, with the relaxed crystal held. 9 runs were made, in cells of up to 36 atoms. The k-meshes have 12 to 24 points.", "The magnons are from linear spin-wave theory without anisotropy.", "The Curie–Weiss temperature is much rougher than an ordering temperature, and can have the wrong sign where couplings compete.", "A coupling's neighbours are the number of such pairs that an atom of its first site has, on average.", "With the same couplings, quantum spins S would have mean-field and Curie–Weiss temperatures (S + 1)/S times as large as these classical ones.", "With a U the couplings and magnons may still be too strong. Classical spins order too low, which can hide that in the temperature.", "The values leave out spin–orbit coupling.", "The remaining notes are on the crystal's structure and ground state.", "The magnetic orders were compared without spin–orbit coupling, which is strong on W, and can change which is lowest.", "r²SCAN+U+rVV10 can choose the wrong magnetic order, or give one to a crystal that really has none.", "With a U, an order of the d orbitals can distort a crystal far more than it really does."], "caution": "The crystal's structure or ground state is in some doubt; see the notes after the results.", "values": {"neel_temperature_K": 21, "mean_field_temperature_K": 27, "curie_weiss_temperature_K": -31, "model_keeps_the_order": true, "magnon_bandwidth_meV": 7.5, "fastest_magnon_speed_km_per_s": 5.8, "slowest_magnon_speed_km_per_s": 3.6, "mean_spins_with_what_they_induce_μB": {"W": 2.0}, "chief_couplings": [{"pair": "W–W", "distance_Å": 6.8, "neighbours": 4, "spins": "parallel", "J_meV": -0.13}, {"pair": "W–W", "distance_Å": 7.0, "neighbours": 8, "spins": "opposed", "J_meV": -0.94}]}, "structure": {"cell": {"a": 6.8, "c": 10.164}, "sites": [["Tl", "4d", 0, 0.5, 0.25], ["W", "2a", 0, 0, 0], ["Cl", "4e", 0, 0, 0.239], ["Cl", "8h", 0.2467, 0.2467, 0]], "relaxed_in": "r²SCAN+U+rVV10 (U = 3 eV on W)", "starting_structure": "a calculated one from the Materials Project"}, "ground_state": {"method": "r²SCAN+U+rVV10", "program": "dft", "energy_above_hull_meV_per_atom": 0, "magnetic_order": "antiferromagnetic"}, "notes_on_the_results": {"notes": ["They are fitted to E = −Σ J e·e over pairs of unit vectors, so a positive J favours parallel spins. There are 2 couplings, out to 7.0 Å, which take in those of longer bonds. The fit misses the energies by 0.01 meV per spin, where those energies span 7.5 meV per spin.", "All of one atom's couplings add up to: W +7.03 meV. In such a sum each counts as positive where it favours this order. In the model, parallel spins lie 7.5 meV per spin above this order, with the structure held.", "In the model this order is stable against every small turn, so no spiral, canting or other order lies lower.", "The remaining notes are on the crystal's structure and ground state.", "The crystal's relaxation began in space group Fm-3m with 9 atoms in the primitive cell, and didn't keep that symmetry.", "The gap in r²SCAN+U+rVV10 may be too narrow, but a U on Mo or W can also open a gap in a crystal that is really a metal."]}, "run_times": {"this_property": ["r²SCAN+U+rVV10 single point, 9 runs (spin-polarised): from 9 s (18 atoms, 24 k-points) to 21 s (36 atoms, 12 k-points) on 16 vCPUs (AMD EPYC), summing to 2.3 min.", "UppASD, classical Heisenberg Monte Carlo temperature scan with the model's ground state and spin waves (2 spins and 12 couplings per cell, supercells of some thousands of spins): 20 s on 16 vCPUs (AMD EPYC).", "Together these used 42 vCPU-minutes."]}}